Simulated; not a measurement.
{"formula": "K", "space_group": "Im-3m", "property": "the elastic constants, and the bulk, shear and Young's moduli", "method": {"name": "small strains, starting from the crystal as relaxed in optB86b-vdW", "program": "VASP 6.6.1", "run_in": "optB86b-vdW", "as_run": ["VASP strained the relaxed crystal, in optB86b-vdW."], "in_general": "The cell is strained slightly along each independent direction, its atoms are relaxed, and the elastic constants are read from the stresses, in the ground state's own method and magnetic order. The moduli are Hill's means for a dense polycrystal at 0 K. They say how a perfect crystal gives at first, and nothing of when it yields or breaks. Our DFT code, VASP or ABINIT gives the forces and stresses, and our own scripts fit the constants to them. Outside our DFT code they also relax the atoms, and they correct VASP's stress for its cutoff."}, "notes": ["VASP strained the relaxed crystal, in optB86b-vdW."], "caution": "Some of these results are doubtful; see the notes after them.", "structure": {"cell": {"a": 5.196}, "sites": [["K", "2a", 0, 0, 0]], "relaxed_in": "optB86b-vdW", "starting_structure": "a measured one from the Crystallography Open Database"}, "values": {"bulk_modulus_in_GPa": 4, "shear_modulus_in_GPa": 1, "Young's_modulus_in_GPa": 4}, "notes_on_the_results": {"notes": ["Elastic constants in GPa (atoms relaxed under strains of about 2%): C₁₁ = 4.3, C₁₂ = 3.5, C₄₄ = 2.9.", "A polycrystal, by Hill's mean: bulk modulus 3.8 GPa, shear modulus 1.3 GPa, Young's modulus 3.6 GPa, Poisson's ratio 0.34. The crystal is so anisotropic that the mean is only a rough guide, since Reuss's and Voigt's bounds put the shear modulus between 0.8 and 1.9 GPa."]}, "run_times": {"this_calculation": ["The learned potential PET-OMat, finite-difference Hessian to precondition DFT's relaxation, 2 runs (1 atom): 1 s each on 4 vCPUs (AMD EPYC).", "VASP, optB86b-vdW relaxation in a fixed cell for the elastic constants, 2 runs (1 atom, 18×18×18 k-mesh, 1 step): 56 to 95 s each on 16 vCPUs (AMD EPYC).", "Together these used 40 vCPU-minutes."]}}